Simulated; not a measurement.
{"formula": "C22H24CuN4O4", "space_group": "P-1", "property": "surface energy and band edges", "of": {"face": "(1 1 -1)", "termination": "O (out of CONH), with half a plane of C2O2H4 at 1.15 Å, 2 C at 1.49 Å, CH3 at 1.87 Å, CNH (out of CONH) at 2.03 Å and CH at 2.24 Å beneath it as cut"}, "method": {"name": "r²SCAN+rVV10 on a slab, with HSE06 for the band edges that are marked so", "program": "dft", "known_error": "Magnets with a gap are untested, and on ten faces of other crystals ionisation energies were on average 0.8 eV too low in r²SCAN and 0.4 eV off in HSE06, and up to 1.7 and 1.1 too low."}, "notes": ["The slab was started in the crystal's magnetic order, and no other was tried at the face.", "The band edges are the crystal's own, and leave out the face's states in the gap.", "Layers, chains or molecules can stay where the learned potential left them, with forces under the limit, so the outer atoms' moves are unsure.", "The moments are sizes, for each element's outermost atoms, however deep those lie. Each is within a sphere whose radius is about 0.4 of its atom's shortest bond, so a change in that bond at the face changes the value by that alone.", "The cut isn't flat, but goes round some atoms.", "The cut breaks 1.9 Cu–O (1.98 Å) bonds per nm², besides 1.9 Cu–O (2.68 Å) contacts, for the two new faces together.", "The slab's atoms weren't shaken in DFT, so any distortion that orders the orbitals at the face may have been missed. In our tests with a U on six faces whose ions have a choice of orbitals, shaking lowered two surface energies, by 12 and 23%.", "The slab is bare and stoichiometric. A learned potential (PET-OMat) chose its cut and starting positions, from which r²SCAN+rVV10 relaxed it, with its middle held. A reconstruction may have been missed.", "The remaining notes are on the crystal's structure and ground state.", "r²SCAN binds monovalent Cu in oxides too weakly against divalent Cu and the metal, by about 0.1 eV for each Cu atom in our test against measurement. So it makes Cu₂O unstable against CuO and Cu, though the real one is stable.", "Without a U, the gap in r²SCAN+rVV10 of a compound with moments on an open d shell can be several times too narrow.", "r²SCAN+rVV10 can choose the wrong magnetic order, or give one to a crystal that really has none."], "caution": "Some of these results are doubtful; see the notes after them.", "values": {"surface_energy_J_per_m2": 0.35, "ionisation_energy_eV": 6.4, "electron_affinity_eV": 4.53, "ionisation_energy_hse06_eV": 7.45, "electron_affinity_hse06_eV": 3.53, "gap_at_face_eV": 0.53, "empty_surface_states_below_conduction_bottom_eV": 1.33, "tensile_surface_stress_averaged_over_directions_N_per_m": 0.1, "outer_atoms_move_out_from_slab_middle_A": {"O": -0.3}, "moment_within_spheres_of_topmost_atoms_μB": {"Cu": 0.5}, "their_moment_within_spheres_in_the_crystal_μB": {"Cu": 0.65}}, "structure": {"cell": {"a": 7.261, "b": 8.252, "c": 8.762, "alpha": 81.04, "beta": 84.85, "gamma": 73.98}, "sites": [["N", "2i", 0.2646, 0.86, 0.992], ["N", "2i", 0.4297, 0.2354, 0.9509], ["H", "2i", 0.0639, 0.7452, 0.4919], ["H", "2i", 0.1125, 0.3568, 0.539], ["H", "2i", 0.1367, 0.7337, 0.7468], ["H", "2i", 0.1794, -0.0145, 0.4884], ["H", "2i", 0.1672, 0.4782, 0.1281], ["H", "2i", 0.2346, 0.1491, 0.3541], ["H", "2i", 0.2917, 0.5791, 0.3385], ["H", "2i", 0.3052, 0.2514, 0.8947], ["H", "2i", 0.3674, 0.5196, 0.6021], ["H", "2i", 0.3681, 0.9359, 0.1814], ["H", "2i", 0.4153, 0.0069, 0.6653], ["H", "2i", 0.4661, 0.1803, 0.5397], ["Cu", "1a", 0, 0, 0], ["C", "2i", 0.0555, 0.1803, 0.7299], ["C", "2i", 0.0752, 0.2355, 0.5573], ["C", "2i", 0.2263, 0.102, 0.4778], ["C", "2i", 0.287, 0.6897, 0.7718], ["C", "2i", 0.3164, 0.4289, 0.1568], ["C", "2i", 0.3575, 0.7493, 0.8888], ["C", "2i", 0.388, 0.4851, 0.2741], ["C", "2i", 0.3964, 0.8631, 0.0857], ["C", "2i", 0.4173, 0.5721, 0.6916], ["C", "2i", 0.4235, 0.062, 0.5432], ["C", "2i", 0.4478, 0.3112, 0.0759], ["O", "2i", 0.0007, 0.045, 0.7712], ["O", "2i", 0.0938, 0.2643, 0.8243]], "relaxed_in": "r²SCAN+rVV10", "starting_structure": "a measured one from the Crystallography Open Database", "slab": {"atoms": 275, "thickness_A": 23.3, "surface_cell": {"a": 9.37, "b": 11.87, "gamma": 106.0}}}, "ground_state": {"method": "r²SCAN+rVV10", "program": "dft", "energy_above_hull_meV_per_atom": 148, "magnetic_order": "ferromagnetic", "kind_of_order_is_decided_in_this_method": false}, "notes_on_the_results": {"notes": ["Relaxing forms new H–O bonds of 1.01 Å.", "It moves O atoms by up to 1.1 Å, so the values are of a face that has rearranged, and may no longer end as it was cut.", "The remaining notes are on the crystal's structure and ground state.", "Its volume ends 6% smaller than in the measured structure from which it began. The calculation leaves out thermal and zero-point expansion.", "The magnetic order is undecided, since the lowest states are too close to rank with confidence. The spins lie 7.3 Å or more apart and hardly couple, so they would be paramagnetic at all but the lowest temperatures."]}, "run_times": {"this_property": ["The learned potential PET-OMat, first guess at the structure, which DFT may not use (55 atoms): 32 s on 4 vCPUs (AMD EPYC).", "The learned potential PET-OMat, screening and relaxations of candidate slabs, 6 runs: from 8 s (at most 96 atoms) to 23 min (at most 200 atoms, 13 faces) on 16 vCPUs (AMD EPYC), summing to 41 min.", "r²SCAN+rVV10 relaxation in a fixed cell, 8 runs (spin-polarised, cell with vacuum): from 2.5 min (165 atoms, 4 k-points, 11 steps) to 8.5 min (275 atoms, 6 k-points, 14 steps) on 16 vCPUs (AMD EPYC), summing to 32 min.", "r²SCAN+rVV10 single point, 15 runs (spin-polarised): from 19 s (55 atoms, 36 k-points) to 3.3 min (275 atoms, 9 k-points, cell with vacuum) on 16 vCPUs (AMD EPYC), summing to 17 min.", "r²SCAN+rVV10 single point with band energies, 5 runs (spin-polarised): from 12 s (55 atoms, 18 k-points, bands at 1 k-point) to 5.8 min (275 atoms, 9 k-points, bands at 14 k-points, cell with vacuum) on 16 vCPUs, summing to 15 min.", "HSE06 single point with band energies (55 atoms, 18 k-points, bands at 1 k-point, spin-polarised): 64 s on 16 vCPUs (AMD EPYC).", "HSE06 single point, 4 runs (4 k-points, spin-polarised, cell with vacuum): from 2.7 min (110 atoms) to 7.8 min (165 atoms) on 16 vCPUs (AMD EPYC), summing to 21 min.", "Together these used 34 vCPU-hours.", "These runs were for 4 cuts of its faces together."]}}